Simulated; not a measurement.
{"film": "amorphous In–Ga–Zn oxide (In:Ga:Zn = 3:1:1)", "defect": "an oxygen vacancy", "method": "Plane-wave PAW DFT in VASP 6.6.1, with the potentials In_d, Ga_d_GW, Zn, O and H, at 450 eV, in a periodic amorphous cell of about 72 metal atoms, made self-consistent at the one k-point (¼, ¼, ¼). Each run begins with a rough one in PBEsol, which in a charged cell gives a BRMIX warning, as it starts from neutral atoms. Every run is a single point at a structure that r²SCAN relaxed in our DFT code, in a cell that a learned potential had quenched. A defect's structure is a minimum from a search about one site. It needn't be the lowest there, nor its charge the stable one. The cell has one defect for about 100 O, and a uniform background cancels any charge. Its O are matched to the perfect film's by the least movement, which also names any vacant site, and a distance from the defect is from the nearest of that site and its H. r²SCAN and LAK are meta-GGAs, and HSE06 is a screened hybrid. A shift is a core electron's binding energy, as XPS sees it, less its element's mean in the perfect cell. An initial-state shift has no hole, and is that of the depth of r²SCAN's 1s level, for the metals too. A shift with the hole comes from the cost in total energy of taking an electron from one atom's O 1s, In 3d, Ga 2p or Zn 2p shell and out of the cell, while the valence electrons relax, without spin, and the atoms and the other core electrons are held. That cost less the 1s level's depth is set against its mean over eight O, or two atoms of that metal, drawn at random from the perfect cell, and the difference is added to the initial-state shift. A defect's cell is aligned with the perfect one on the levels of the half of the atoms that lie furthest from the defect. The atoms described are any hydroxyl's O, the nearest metal to any H on metal and, where electrons are trapped, the nearby metal or pair of metals whose spheres gain most s electrons in r²SCAN. Beside an H, those must also match the metals that hold the electrons in our DFT code. If that leaves no O or no metal, the most changed one is added, which is that within 4 Å whose 1s level the defect moves most, up or down. In, Ga and Zn count as bonded to O within 2.65, 2.35 and 2.5 Å, and to H within 2.45, 2.2 and 2.25, and H to O within 1.3.", "film's_making": "The film is modelled by 8 cubic, periodic and stoichiometric cells of 168 atoms, with no surface and no hydrogen of their own. A learned potential cooled each from a melt, at 10 K/ps from 1,900 to 700 K, at no pressure. r²SCAN relaxed the cells to zero pressure, though a cube keeps a shear stress of about 1 GPa, and aged them: it put a vacancy (neutral, and +2) or a proton at each O, or a hydride beside each metal atom, relaxed, undid that and relaxed again, and kept any form that was over 0.04 eV lower with no O–O or metal–metal bond. A wider search can still find lower ones. A sputtered or ALD film isn't made so, and its structure may differ.", "known_errors": "An initial-state shift can have the wrong sign beside a defect: in our first 450 or so defects, r²SCAN's hole added 0.4 to 1.0 eV at a hydroxyl, and took 0.3 to 1.0 eV from a metal with trapped electrons, 0.2 ± 0.1 from a hydride's metal and 0.1 ± 0.2 from an O beside a vacancy. Beside a charged defect that was alone, with no free carriers, the shifts would be roughly 0.2 eV higher for each positive charge and lower for each negative one, which can be 100% of them, and that isn't added. The few drawn atoms leave the zero of the shifts with a hole unsure by about 0.04 eV, or 8% of a shift of 0.5 eV. In five defects' cells, a cutoff of 600 eV or four k-points moved r²SCAN's shifts by at most 0.01 eV, or 2% of their mean size. Between gases, such shifts were within about 5% of those of PySCF with all electrons, though each metal had only two or three gases. No larger cell was tried, and no second code has repeated a film.", "lab_check": "Against hydroxyls' measured O 1s shifts in eight crystalline hydroxides and oxyhydroxides, r²SCAN's were 14% (0.16 eV) off on average, mostly too small, which passes our bar of 25%. LAK's and HSE06's were 12% off. In amorphous InGaZnO₄, ZnGa₂O₄ and ZnAl₂O₄, seven separations of O 1s from a metal's line, less the same in that metal's own oxide, were 92% (0.23 eV) off in r²SCAN, which misses that bar, though the sources themselves scatter by 0.1 to 0.3 eV. The shifts of metal–metal bonds in GaSe and InSe had the right sign and were 33% too small, but are too few for a test. No shift at a vacancy or a hydride was checked.", "series": "XPS shifts: oxygen vacancies in amorphous In–Ga–Zn oxide (In:Ga:Zn = 3:1:1)", "cell": {"name": "cell 7, site 113", "atoms_with_no_defect": "In42 Ga14 Zn14 O98", "side_Å": 12.91, "film's_density_g/cm³": 6.27}, "charge": "0", "metals_about_the_vacant_site_in_the_perfect_film": "In2Ga", "atoms_within_4_Å_of_the_defect_or_described_below,_by_their_numbers_in_this_cell,_xyz_in_Å": "the vacant site: 0.00 0.00 0.00; In 36: -0.92 1.12 0.02; Ga 48: 0.85 -0.02 -1.60; O 87: -0.36 1.01 2.20; O 135: 1.21 -2.51 -0.47; O 117: 2.63 -0.05 -1.07; In 2: 0.56 -1.09 2.67; O 121: -1.94 -2.02 -0.93; O 132: -0.87 -2.28 1.70; O 160: 0.66 1.66 -2.47; O 155: 0.21 3.10 0.35; O 100: 2.27 0.34 2.13; O 75: 0.44 -1.40 -2.88; O 109: -2.81 1.68 0.49; In 6: 1.41 2.27 2.02; Zn 61: -2.64 -1.67 1.52; Ga 52: -1.43 -1.78 -2.70; In 38: -0.52 -3.62 -0.03; In 3: 2.91 -2.47 0.69; In 9: 1.58 3.30 -1.48; O 159: 2.90 2.70 0.47", "about_this_form": ["The film doesn't go back once this defect is undone, so its changes include a lasting rearrangement."], "atoms": [{"line": "O 1s of atom 87", "is": "the most changed O within 4 Å", "neighbours_(and_how_many_O_each_metal_has)": "Ga at 1.87 Å (4 O), In at 2.18 Å (5 O), In at 2.26 Å (3 O), In at 2.34 Å (6 O)", "from_the_defect_Å": 2.45, "in_the_perfect_film": "Ga at 1.85 Å (5 O), In at 2.09 Å (5 O), In at 2.21 Å (6 O)", "moved_from_there_Å": 0.31, "initial-state_shift_in_r²SCAN_eV": 0.75, "of_which_the_change_from_the_perfect_film_eV": 0.9, "shift_with_the_hole_eV": {"r²SCAN": 0.61, "LAK": 0.61, "HSE06": 0.65}}, {"line": "In 3d of atom 36", "is": "a metal with a share of the trapped electrons", "neighbours": "O at 2.03, 2.26 and 2.30 Å; nearest metal Ga at 2.66 Å", "from_the_defect_Å": 1.45, "in_the_perfect_film": "O at 2.03, 2.07, 2.15, 2.31 and 2.35 Å; nearest metal Ga at 3.04 Å", "moved_from_there_Å": 0.72, "s_electrons_gained_in_r²SCAN": 0.2, "initial-state_shift_in_r²SCAN_eV": 0.64, "of_which_the_change_from_the_perfect_film_eV": 0.32, "shift_with_the_hole_eV": {"r²SCAN": 0.19, "LAK": 0.17, "HSE06": 0.17}}, {"line": "Ga 2p of atom 48", "is": "a metal with a share of the trapped electrons", "neighbours": "O at 1.86, 1.90 and 1.92 Å; nearest metal In at 2.66 Å", "from_the_defect_Å": 1.82, "in_the_perfect_film": "O at 1.83, 1.83, 1.90 and 1.99 Å; nearest metal In at 3.04 Å", "moved_from_there_Å": 0.3, "s_electrons_gained_in_r²SCAN": 0.06, "initial-state_shift_in_r²SCAN_eV": 0.48, "of_which_the_change_from_the_perfect_film_eV": 0.3, "shift_with_the_hole_eV": {"r²SCAN": 0.02, "LAK": -0.04, "HSE06": 0.03}}], "other_atoms_within_4_Å": {"columns": "the atom (and its neighbours), its distance from the defect in Å, its initial-state shift in r²SCAN, and the change in that from the perfect film, in eV", "rows": ["O 135 (In3) 2.83 -0.21 -0.02", "O 117 (In2Ga) 2.84 0.14 0.06", "In 2 (6 O) 2.94 0.68 0.37", "O 121 (InGa2) 2.95 -0.04 0.30", "O 132 (In3Zn) 2.97 0.15 0.20", "O 160 (InGaZn, was In2GaZn) 3.05 -0.04 -0.55", "O 155 (In4) 3.13 0.81 0.11", "O 100 (In3Zn) 3.13 0.22 0.27", "O 75 (InGa2, was In2Ga2) 3.23 0.56 -0.05", "O 109 (In2Zn) 3.31 -0.13 0.21", "In 6 (5 O) 3.35 0.71 0.40", "Zn 61 (3 O, was 4 O) 3.47 0.75 0.43", "Ga 52 (4 O) 3.53 0.05 0.08", "In 38 (6 O) 3.66 -0.36 -0.04", "In 3 (5 O) 3.88 0.10 -0.06", "In 9 (6 O) 3.95 0.44 -0.01", "O 159 (In3Ga) 3.99 0.58 0.07"]}, "initial-state_shifts_in_r²SCAN_of_the_cell's_97_O": {"mean_change_from_the_perfect_film_of_the_11_within_4_Å_eV": 0.14, "greatest_eV": {"here": 1.18, "at_the_same_sites_in_the_perfect_film": 0.7}, "number_over_+0.8_eV": {"here": 2, "at_the_same_sites_in_the_perfect_film": 0}}, "mean_seconds_for_one_hole_on_16_vCPUs,_with_the_last_two_starting_from_r²SCAN's_orbitals": {"the start in PBEsol": 302, "r²SCAN": 436, "LAK": 622, "HSE06": 3198}, "run_times": ["r²SCAN ground state, with core levels and field gradients, in VASP, 2 runs (167 to 168 atoms): 615 to 625 s each on 16 vCPUs (Intel Xeon).", "single points with a core hole in r²SCAN, then LAK, then HSE06, in VASP, 3 runs (167 atoms): 3,255 to 5,982 s each on 16 vCPUs (AMD EPYC, Intel Xeon).", "LAK ground state, with core levels and field gradients, in VASP (167 atoms): 657 s on 16 vCPUs (Intel Xeon).", "HSE06 ground state, with core levels and field gradients, in VASP (167 atoms): 3,912 s on 16 vCPUs (AMD EPYC)."]}